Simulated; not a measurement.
{"formula": "Zr3O3N2", "space_group": "Cm", "property": "effective masses", "method": {"name": "r²SCAN without spin–orbit coupling or phonons, as the bare bands' conductivity masses, averaged over each edge's carriers at 300 K", "program": "The DFT code and BoltzTraP2 26.3.1", "known_error": "In our tests against HSE06 with spin–orbit coupling, r²SCAN's mean masses were 8% off for the electrons of 12 semiconductors and 13% off for the holes of nine, which were mostly too light."}, "notes": ["A carrier's mass is the harmonic mean over directions.", "The distance to the next band is the least at one k-point, among the states within 0.1 eV of the edge.", "Coordinates of k are in the reciprocal axes of the conventional cell.", "The remaining notes are on the crystal's structure and ground state.", "The gap in r²SCAN is typically 20 to 30% too narrow, by our tests."], "values": {"electron_mass_mₑ": 0.97, "electron_masses_by_direction_mₑ": {"along b": 0.41, "at 11° from the normal to the ab plane": 1.9, "at 11° from a": 8.1}, "electron_density_of_states_mass_mₑ": 1.8, "effective_density_of_conduction_states_at_300_K_per_cm3": 5.9e+19, "conduction_bottom_at": "zone-boundary point k = (1, 0, 0)", "distance_to_the_next_conduction_band_eV": 0.21, "hole_mass_mₑ": 1.7, "hole_masses_by_direction_mₑ": {"along b": 0.61, "at 29° from c": 8.9, "at 29° from the normal to the bc plane": 29}, "hole_density_of_states_mass_mₑ": 6.6, "effective_density_of_valence_states_at_300_K_per_cm3": 4.3e+20, "valence_top_at": "near k = (0.02, 0.19, −0.45)", "distance_to_the_next_valence_band_eV": 0.07}, "structure": {"cell": {"a": 10.598, "b": 4.053, "c": 10.655, "beta": 90.39}, "sites": [["Zr", "2a", 0, 0, 0], ["Zr", "2a", 0.0025, 0, 0.3707], ["Zr", "2a", 0.0472, 0, 0.6823], ["Zr", "2a", 0.665, 0, 0.1903], ["Zr", "2a", 0.7147, 0, 0.4939], ["Zr", "2a", 0.7172, 0, 0.8711], ["O", "2a", 0.5504, 0, 0.0058], ["O", "2a", 0.6103, 0, 0.6866], ["O", "2a", 0.8093, 0, 0.0461], ["O", "2a", 0.8124, 0, 0.3188], ["O", "2a", 0.8975, 0, 0.8156], ["O", "2a", 0.9018, 0, 0.5502], ["N", "2a", 0.0934, 0, 0.1784], ["N", "2a", 0.153, 0, 0.8607], ["N", "2a", 0.1578, 0, 0.5159], ["N", "2a", 0.5596, 0, 0.3595]], "relaxed_in": "r²SCAN", "starting_structure": "a calculated one from the Materials Project"}, "ground_state": {"method": "r²SCAN", "program": "dft", "energy_above_hull_meV_per_atom": 3, "magnetic_order": "none"}, "run_times": {"this_property": ["r²SCAN single point with band energies, 5 runs (16 atoms, 48 k-points): from 18 s (bands at 72 k-points) to 29 s (bands at 320 k-points) on 16 vCPUs, summing to 1.9 min.", "r²SCAN single point with band energies (16 atoms, 48 k-points, bands at 1 k-point): 8 s on 4 vCPUs (AMD EPYC).", "BoltzTraP2, band interpolation and Boltzmann transport (16 atoms, 5 bands, 586 irreducible k-points): 6 s on 4 vCPUs (AMD EPYC).", "Together these used 31 vCPU-minutes."]}}